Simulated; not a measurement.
{"formula": "TbIr4B4", "space_group": "P4_2/n", "property": "electric field gradients and quadrupole couplings", "method": {"name": "r²SCAN", "program": "our DFT code", "known_error": "These runs use's own PAW data, which differ from the ground state's."}, "notes": ["The gradients are for atoms at rest. Vzz is the tensor's principal value of largest size. A coupling is the size of eQVzz/h, for the isotope's tabulated quadrupole moment Q (Stone, IAEA, INDC(NDS)-0833, 2021).", "Spin–orbit coupling is left out, which can move the gradients at and beside Ir. In our tests it moved some heavy elements' by next to nothing, and Bi's in Bi₂Se₃ by over half.", "In our tests on five metals of lanthanides with 4f in the core, each relaxed in both codes, our DFT code's and VASP's gradients at atoms other than the lanthanide and Pt differed by up to a quarter, and small ones and their asymmetries by more.", "Any hyperfine field from the 4f moments of Tb is left out.", "The remaining notes are on the crystal's structure and ground state.", "Tb is calculated as trivalent, with its 4f electrons held in the core, so their moment and levels are left out. Its PAW file is pslibrary's, regenerated with an added f projector that was set by agreement with VASP.", "The ground state's values with spin–orbit coupling are our DFT code's without it, plus the changes that VASP finds in r²SCAN, since our DFT code can't add it with our PAW files that hold 4f electrons in the core."], "caution": "Some of these results are doubtful; see the notes after them.", "structure": {"origin_choice": 2, "cell": {"a": 7.604, "c": 3.962}, "sites": [["Tb", "2a", 0.25, 0.25, 0.25], ["Ir", "8g", 0.0895, 0.6408, 0.1381], ["B", "8g", 0.0273, 0.9072, 0.1399]], "relaxed_in": "r²SCAN", "starting_structure": "a calculated one from the Materials Project"}, "values": {"sites": {"Tb": {"Vzz_1e21_V_per_m2": null}, "Ir": {"Vzz_1e21_V_per_m2": 11.7, "asymmetry": 0.85, "Vzz_axis": "at 57° to its shortest bond (to B)", "isotope": "191Ir", "quadrupole_coupling_size_MHz": 230, "highest_NQR_line_MHz": 128}, "B": {"Vzz_1e21_V_per_m2": 1.31, "asymmetry": 0.69, "isotope": "11B", "quadrupole_coupling_size_MHz": 1.28, "highest_NQR_line_MHz": 0.691}}}, "ground_state": {"method": "r²SCAN", "program": "our DFT code", "energy_above_hull_meV_per_atom": 0, "magnetic_order_without_4f_moments": "none"}, "notes_on_the_results": {"notes": ["In 10²¹ V/m², Vzz comes out as +13.2 (asymmetry 0.00) at Tb. That isn't given as a value, since the 4f electrons are frozen as a round shell, which leaves out their own gradient.", "By Löwdin's projections in our DFT code, Ir's d orbitals hold 7.84 electrons, and dxy + dx²−y² − (dxz + dyz)/2 − dz² is −0.18, with z along the axis of Vzz. These counts move charge from anions to cations, so they compare only between sites with like neighbours, and to about 0.03 electron. A positive imbalance makes Vzz more positive, but uneven p orbitals, which aren't counted, often outweigh it.", "The gradient at Ir is less sure than the known error says.", "At B, a coarser mesh of k-points may change the gradient by up to a quarter, or by 0.04 × 10²¹ V/m² where it is small.", "Where the asymmetry is near 1, Vzz's sign and axis say little."]}, "run_times": {"this_property": ["Our DFT code, r²SCAN single point with electric field gradients (18 atoms, 792 k-points): 56 s on 4 vCPUs (Intel Xeon).", "Our DFT code, r²SCAN single point with electric field gradients on a coarser k-mesh as a check (18 atoms, 400 k-points): 46 s on 4 vCPUs (Intel Xeon).", "Our DFT code, r²SCAN single point (18 atoms, 400 k-points): 14 s on 16 vCPUs (AMD EPYC).", "Together these used 11 vCPU-minutes."]}}